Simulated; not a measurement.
{"formula": "ZrZnSi", "space_group": "P-6m2", "property": "relaxed structure and formation energy", "method": {"name": "r²SCAN", "program": "dft", "known_error": "On alloys and other crystals with few anions or none in our tests, it missed measured formation enthalpies by 0.05 eV per atom and volumes by 1.5% on average. Its competing phases and elements may have used any of our builds. Put on one zero, their energies agreed within 0.13 meV per atom in nine of ten, but about one magnetic run in fifty ended in another state."}, "notes": ["A learned potential took the relaxation's first steps, and DFT finished it. No distortion of lower symmetry was looked for, except any that an order of spins or orbitals brings, so the crystal may be unstable against one.", "The hull is built from a list of measured and predicted phases of these elements, in the same method. Most of those were relaxed by a learned potential and then loosely by DFT, which in a few left the potential's cell as it was.", "In our tests the cohesive energies of 22 transition metals missed by 0.4 eV per atom on average, and a compound carries its elements' errors in proportion.", "The states at the Fermi level are averaged over about 0.1 eV.", "The formation energy is relative to ω-Zr (lower in r²SCAN than its usual form), hcp Zn and diamond Si."], "caution": "Some of these results are doubtful; see the notes after them.", "structure": {"cell": {"a": 3.974, "c": 3.639}, "sites": [["Zr", "1a", 0, 0, 0], ["Zn", "1d", "1/3", "2/3", 0.5], ["Si", "1f", "2/3", "1/3", 0.5]], "relaxed_in": "r²SCAN", "before_relaxation": {"source": "a calculated one from the Alexandria database", "space_group": "P-6m2", "cell": {"a": 4.013, "c": 3.624}, "sites": [["Zr", "1a", 0, 0, 0], ["Zn", "1d", "1/3", "2/3", 0.5], ["Si", "1f", "2/3", "1/3", 0.5]]}}, "values": {"formation_energy_eV_per_atom": -0.591, "energy_above_hull_meV_per_atom": 63, "cohesive_energy_eV_per_atom": 4.53, "band_gap_eV": 0.0, "states_at_fermi_level_per_eV_per_atom": 0.13, "unenhanced_sommerfeld_coefficient_mJ_per_K2_per_mol_of_atoms": 0.3, "density_g_per_cm3": 6.16, "volume_Å3_per_atom": 16.58, "magnetic_order": "none", "dimensions_of_bonding": 3, "is_polar": false, "nearest_neighbours_Å": {"Zn–Si": 2.29, "Zr–Zn": 2.93}, "neighbours": {"Zr": "6 Zn at 2.93 Å, 6 Si at 2.93 Å and 2 Zr at 3.64 Å", "Zn": "3 Si at 2.29 Å and 6 Zr at 2.93 Å", "Si": "3 Zn at 2.29 Å and 6 Zr at 2.93 Å"}, "shortest_distances_of_other_pairs_Å": {"Zn–Zn": 3.64, "Si–Si": 3.64}, "lowest_mixture_of_other_formulas": [{"formula": "ZrSi", "space_group": "Cmcm", "share_of_atoms": 0.556, "formation_energy_eV_per_atom": -0.98, "structure_is_from": "the Materials Project"}, {"formula": "ZrZn12", "space_group": "I4/mmm", "share_of_atoms": 0.361, "formation_energy_eV_per_atom": -0.151, "structure_is_from": "Alexandria"}, {"formula": "ZrSi2", "space_group": "Cmcm", "share_of_atoms": 0.083, "formation_energy_eV_per_atom": -0.658, "structure_is_from": "the Materials Project"}], "energy_above_that_mixture_meV_per_atom": 63}, "notes_on_the_results": {"notes": ["Another structure of this formula, one built by analogy with a form of ZrBeSi, in space group P6_3/mmc, lies 5 meV per atom above the crystal, which counts as a tie, and has nearly the same volume.", "No lower state came from starting with parallel spins.", "Its electrons could fill whole bands, but these overlap the next by at least 0.92 eV."]}, "run_times": {"relaxation_and_ground_state": ["The learned potential PET-MAD, first guess at the structure, which DFT may not use (3 atoms): 13 s on 4 vCPUs (AMD EPYC).", "r²SCAN single point, 4 runs (3 atoms): from 8 s (252 k-points, spin-polarised) to 12 s (810 k-points, spin-polarised, light settings) on 4 vCPUs (Intel Xeon), summing to 40 s.", "r²SCAN relaxation (3 atoms, 1,100 k-points, 5 steps): 13 s on 4 vCPUs (Intel Xeon).", "r²SCAN relaxation (3 atoms, 5,202 k-points, 5 steps): 13 s on 16 vCPUs (Intel Xeon).", "r²SCAN single point with band energies (3 atoms, 1,100 k-points, bands at 350 k-points): 16 s on 4 vCPUs (Intel Xeon).", "Together these used 8.9 vCPU-minutes."]}}